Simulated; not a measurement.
{"material": "amorphous SiO₂/largely crystalline HfO₂ with an oxide layer of 50% Sn and 50% Te", "family": "dipole layers between amorphous silica and largely crystalline hafnia", "design": {"dopant": "Sn", "codopant": "Te", "share": 50}, "added_cations_1e14_per_cm2": {"Sn": 3.63, "Te": 3.63}, "method": "Learned potentials made this structure. NEP89 quenched the two films, and PET-MAD relaxed them, and then, with every mass set to 25 u, melted the middle of the stack at 5000 K, held it at 3200 K for 4.5 ps, cooled it to 1400 K in 9 ps and then to 100 K, and relaxed it. r²SCAN at 500 eV (PAW, Γ point, dipole correction) then relaxed it for up to 12 steps, towards 0.12 eV/Å. Atoms tagged 0 stayed where the potentials put them, and those tagged 2 moved as one body. The undoped stacks' and crystalline oxides' values were calculated beforehand in the DFT code, with the same PAW files. A threshold shift is the vacuum step of a blank, which is the same stack with a layer of HfO₂, less this stack's.", "check_against_measurements": "This method missed its check: for six elements, differences between mean shifts were 0.32 V off, where 0.25 was allowed and predicting no change gives 0.44. That supports a large change's direction, and not its size. The other quantities are unchecked. No measured shift was compared for Sn. No measured shift was compared for Te.", "limits": "There is no silicon channel, gate metal or fixed charge, and the layer was put at the interface by hand. The potentials have no explicit long-range electrostatics. PET-MAD's energies favour large dipoles more than r²SCAN's do, so it probably exaggerates differences between layers. The slab's free faces can set its gap. The melt's height is fixed by an assumed volume for each oxide, which the added thickness mostly repeats.", "note": "This is one small glass. Its step scatters from glass to glass by 0.6 to 1.2 V, depending on the layer, so only the mean of many is a prediction. A state's shares are as the DFT code divides it among the atoms, and another division would give other shares.", "zero_of_the_shifts": "The blank only adds HfO₂ to HfO₂, which should shift nothing, yet its vacuum step lies 0.26 ± 0.05 V from that of the stack with no layer, for an unknown cause. So the zero of these shifts is unsure by about that much, and those from the blank were mostly more negative than the measured ones.", "threshold_shift_of_all_cells_V": {"mean": -0.39, "standard_error": 0.078, "cells": 126, "mean_from_the_stack_with_no_layer": -0.134}, "r2SCAN": {"vacuum_step_hafnia_less_silica_eV": -1.416, "slab_gap_eV": 2.935, "highest_filled_state_shares": {"O": 0.75, "Si": 0.01, "Hf": 0.01, "Sn": 0.01, "Te": 0.23}, "lowest_empty_state_shares": {"O": 0.56, "Si": 0.02, "Hf": 0.08, "Sn": 0.28, "Te": 0.05}, "threshold_shift_V": -0.128, "largest_force_left_eV_per_angstrom": 0.066, "dopants": {"Sn": {"effective_coordination_number": 4.73, "oxygen_bond_angstrom": 2.012, "share_of_its_oxygens_on_Si": 0.42, "share_of_its_oxygens_on_Hf": 0.58}, "Te": {"effective_coordination_number": 3.42, "oxygen_bond_angstrom": 1.945, "share_of_its_oxygens_on_Si": 0.31, "share_of_its_oxygens_on_Hf": 0.54}}, "Si_O_Si_bridges": 40, "oxygens_on_one_Si": 16, "O_O_bonds": 0}, "structure_from_the_learned_potentials": {"cell_angstrom": [10.5, 10.5, 30.0], "elements": "O Si Si Si O O O Si O O O O O O O Si O O Si Si O O Si O O Si O O Si O Si O Si O Si O O O Si O O O O O Si Si O O O Si O O O O Si O O Si O O O O O Si O Si O Si Si Si O O O O O Hf O Hf O O Hf Hf Hf Hf Hf O O O Hf O O O O Hf O Hf O O O O O O O O O O O O O Hf O Hf Hf O Hf Hf O O O O Hf Hf O O O Hf O O Hf O Hf Hf Hf O O O Hf O O O O Hf O O O O O Sn O Te O O O Te Sn O O Sn Te O O O Sn Te O O O O", "tags": "111010100110101011000100100011101000011111101111011010101000010100111010111121111111212121222221221212221222122122211111211122211122221122122121111111111111111111111111", "positions_angstrom": [[3.951, 1.643, 14.43], [7.335, 9.843, 10.367], [3.857, 0.449, 15.557], [6.634, 8.382, 7.646], [8.286, 1.997, 12.509], [3.826, 2.789, 8.961], [7.376, 8.878, 11.672], [9.465, 2.589, 8.414], [0.504, 2.255, 7.95], [6.2, 0.485, 10.557], [0.509, 5.726, 10.575], [0.215, 10.23, 7.908], [3.59, 7.591, 18.922], [9.564, 5.928, 6.227], [8.858, 10.333, 10.181], [0.152, 10.073, 6.272], [10.157, 3.733, 12.047], [4.429, 4.373, 11.154], [8.408, 1.641, 5.978], [4.251, 2.934, 7.422], [5.741, 6.997, 7.648], [6.044, 0.703, 13.05], [5.97, 5.375, 7.569], [7.142, 5.053, 6.506], [7.632, 4.088, 11.197], [5.689, 0.572, 6.24], [8.088, 7.968, 7.103], [10.138, 7.206, 8.537], [10.316, 9.959, 10.824], [8.799, 8.412, 17.812], [7.116, 5.401, 10.416], [8.391, 1.663, 7.612], [3.593, 3.128, 10.568], [6.766, 9.087, 9.089], [2.854, 0.858, 6.285], [1.548, 0.157, 5.613], [4.211, 0.313, 5.57], [0.971, 0.42, 10.105], [9.992, 6.884, 10.086], [2.305, 5.99, 16.08], [6.195, 6.27, 11.462], [9.299, 5.593, 18.006], [2.017, 3.512, 10.849], [4.683, 4.481, 7.122], [9.136, 6.933, 17.111], [4.485, 8.742, 13.454], [6.058, 8.546, 13.965], [9.268, 2.428, 9.998], [3.076, 2.492, 6.36], [4.682, 3.069, 14.454], [8.43, 6.395, 10.256], [6.43, 4.784, 9.005], [10.4, 8.315, 10.774], [9.149, 4.119, 8.018], [8.844, 3.059, 11.424], [2.651, 0.53, 7.895], [3.823, 9.526, 14.741], [9.586, 7.378, 7.004], [9.504, 0.503, 5.579], [8.792, 3.213, 5.579], [6.974, 1.133, 5.389], [4.051, 1.755, 11.371], [6.045, 9.573, 6.734], [5.089, 0.568, 11.742], [5.433, 1.809, 7.276], [8.686, 4.574, 6.524], [10.426, 7.328, 13.691], [7.083, 1.817, 13.56], [0.99, 4.548, 11.609], [1.196, 0.878, 8.529], [7.516, 1.513, 15.065], [10.424, 8.464, 6.107], [6.17, 2.432, 18.817], [2.391, 5.292, 18.642], [1.197, 5.328, 20.943], [1.675, 7.077, 17.799], [10.172, 1.305, 22.796], [2.646, 4.14, 20.467], [4.675, 5.095, 20.273], [8.628, 9.148, 14.186], [3.092, 4.24, 17.112], [10.094, 1.844, 19.998], [10.175, 8.938, 20.411], [6.958, 9.413, 20.566], [6.672, 5.084, 24.184], [7.822, 5.19, 20.276], [4.923, 9.036, 24.549], [5.073, 7.888, 20.933], [4.923, 7.668, 23.079], [4.833, 2.688, 21.029], [3.168, 3.834, 22.599], [6.672, 6.552, 22.79], [10.175, 3.833, 22.602], [10.171, 5.083, 24.187], [3.17, 1.304, 22.793], [6.694, 1.931, 16.846], [4.919, 3.787, 24.549], [1.424, 9.033, 24.55], [7.713, 0.404, 17.656], [10.171, 6.552, 22.794], [0.414, 0.026, 19.438], [1.424, 3.786, 24.561], [1.421, 0.976, 24.611], [8.422, 0.979, 24.61], [7.692, 3.734, 16.8], [8.418, 6.231, 24.608], [6.679, 3.832, 22.601], [4.923, 0.977, 24.603], [8.34, 2.515, 20.92], [4.922, 2.418, 23.078], [6.679, 9.081, 22.596], [0.934, 0.236, 17.362], [1.421, 7.668, 23.076], [1.421, 6.229, 24.608], [8.422, 7.67, 23.076], [9.844, 5.542, 20.128], [3.868, 7.285, 13.151], [0.132, 7.251, 19.235], [4.982, 5.585, 17.388], [1.562, 8.394, 20.982], [10.172, 10.33, 24.182], [3.379, 9.098, 20.426], [7.749, 6.757, 16.257], [5.217, 10.452, 20.579], [3.174, 6.553, 22.794], [6.674, 10.333, 24.18], [10.174, 9.082, 22.595], [9.892, 4.643, 15.35], [9.92, 3.729, 17.152], [8.445, 7.858, 20.918], [1.421, 2.42, 23.085], [8.424, 2.422, 23.083], [3.171, 10.329, 24.18], [8.427, 3.787, 24.56], [8.62, 10.443, 20.473], [3.339, 2.989, 18.733], [3.171, 5.082, 24.185], [6.676, 1.304, 22.791], [3.029, 0.169, 19.272], [4.924, 6.23, 24.611], [8.425, 9.036, 24.552], [6.719, 3.622, 20.512], [3.171, 9.081, 22.594], [10.027, 1.793, 17.888], [4.324, 9.671, 12.113], [1.36, 3.492, 16.71], [1.387, 2.473, 20.894], [4.465, 1.484, 19.464], [6.322, 8.849, 18.646], [5.238, 6.589, 19.259], [10.279, 10.217, 15.84], [6.086, 3.136, 13.628], [2.522, 0.79, 16.358], [7.616, 7.789, 13.191], [4.776, 5.546, 12.741], [10.386, 10.293, 12.418], [5.078, 3.358, 16.059], [0.806, 5.81, 14.674], [0.123, 9.266, 14.124], [5.145, 0.572, 16.575], [0.062, 7.133, 16.382], [1.6, 5.181, 12.958], [6.485, 5.179, 16.066], [7.214, 9.226, 17.021], [6.182, 5.781, 14.234], [10.193, 3.78, 19.28], [1.735, 8.962, 17.607], [3.797, 4.316, 14.025]]}, "structure_after_r2SCAN": {"cell_angstrom": [10.5, 10.5, 30.0], "elements": "O Si Si Si O O O Si O O O O O O O Si O O Si Si O O Si O O Si O O Si O Si O Si O Si O O O Si O O O O O Si Si O O O Si O O O O Si O O Si O O O O O Si O Si O Si Si Si O O O O O Hf O Hf O O Hf Hf Hf Hf Hf O O O Hf O O O O Hf O Hf O O O O O O O O O O O O O Hf O Hf Hf O Hf Hf O O O O Hf Hf O O O Hf O O Hf O Hf Hf Hf O O O Hf O O O O Hf O O O O O Sn O Te O O O Te Sn O O Sn Te O O O Sn Te O O O O", "tags": "111010100110101011000100100011101000011111101111011010101000010100111010111121111111212121222221221212221222122122211111211122211122221122122121111111111111111111111111", "positions_angstrom": [[3.928, 1.69, 14.22], [7.348, 9.9, 10.319], [3.818, 0.514, 15.356], [6.634, 8.382, 7.646], [8.289, 2.005, 12.413], [3.826, 2.789, 8.961], [7.403, 8.96, 11.636], [9.465, 2.589, 8.414], [0.504, 2.255, 7.95], [6.215, 0.554, 10.471], [0.488, 5.737, 10.507], [0.215, 10.23, 7.908], [3.45, 7.688, 18.544], [9.564, 5.928, 6.227], [8.871, 10.386, 10.132], [0.152, 10.073, 6.272], [10.151, 3.79, 12.034], [4.336, 4.408, 11.12], [8.408, 1.641, 5.978], [4.251, 2.934, 7.422], [5.741, 6.997, 7.648], [6.039, 0.699, 12.956], [5.97, 5.375, 7.569], [7.142, 5.053, 6.506], [7.639, 4.154, 11.19], [5.689, 0.572, 6.24], [8.088, 7.968, 7.103], [10.138, 7.206, 8.537], [10.308, 9.987, 10.804], [8.709, 8.521, 17.565], [7.099, 5.446, 10.395], [8.391, 1.663, 7.612], [3.549, 3.136, 10.534], [6.766, 9.087, 9.089], [2.854, 0.858, 6.285], [1.548, 0.157, 5.613], [4.211, 0.313, 5.57], [0.98, 0.437, 10.107], [9.975, 6.918, 10.082], [2.142, 6.107, 15.771], [6.115, 6.322, 11.361], [9.308, 5.67, 17.675], [1.96, 3.484, 10.752], [4.683, 4.481, 7.122], [9.046, 7.042, 16.856], [4.452, 8.777, 13.312], [6.005, 8.53, 13.825], [9.288, 2.463, 9.993], [3.076, 2.492, 6.36], [4.671, 3.1, 14.288], [8.408, 6.454, 10.262], [6.43, 4.784, 9.005], [10.398, 8.354, 10.739], [9.149, 4.119, 8.018], [8.845, 3.117, 11.394], [2.651, 0.53, 7.895], [3.793, 9.577, 14.583], [9.586, 7.378, 7.004], [9.504, 0.503, 5.579], [8.792, 3.213, 5.579], [6.974, 1.133, 5.389], [4.035, 1.784, 11.334], [6.045, 9.573, 6.734], [5.087, 0.598, 11.641], [5.433, 1.809, 7.276], [8.686, 4.574, 6.524], [10.242, 7.301, 13.334], [7.066, 1.836, 13.428], [0.983, 4.556, 11.512], [1.196, 0.878, 8.529], [7.522, 1.549, 14.924], [10.424, 8.464, 6.107], [6.065, 2.541, 18.549], [2.283, 5.368, 18.269], [1.124, 5.427, 20.602], [1.543, 7.161, 17.499], [10.005, 1.463, 22.413], [2.549, 4.218, 20.08], [4.588, 5.215, 19.908], [8.577, 9.097, 14.136], [2.984, 4.345, 16.694], [9.931, 1.934, 19.703], [10.004, 9.042, 20.034], [6.817, 9.582, 20.201], [6.505, 5.242, 23.801], [7.71, 5.325, 19.893], [4.756, 9.194, 24.166], [4.892, 8.02, 20.554], [4.756, 7.826, 22.696], [4.613, 2.827, 20.646], [3.0, 3.992, 22.216], [6.504, 6.71, 22.407], [10.008, 3.992, 22.219], [10.004, 5.241, 23.804], [3.002, 1.463, 22.41], [6.661, 2.001, 16.657], [4.752, 3.945, 24.166], [1.257, 9.191, 24.167], [7.63, 0.46, 17.495], [10.004, 6.711, 22.411], [0.281, 0.143, 19.156], [1.256, 3.944, 24.178], [1.254, 1.134, 24.228], [8.254, 1.137, 24.227], [7.631, 3.816, 16.602], [8.251, 6.389, 24.225], [6.512, 3.99, 22.218], [4.756, 1.135, 24.22], [8.174, 2.68, 20.565], [4.755, 2.576, 22.695], [6.512, 9.239, 22.212], [0.88, 0.375, 17.112], [1.254, 7.826, 22.693], [1.253, 6.388, 24.225], [8.255, 7.828, 22.693], [9.764, 5.591, 19.829], [3.763, 7.351, 13.014], [-0.005, 7.321, 18.928], [4.85, 5.7, 17.056], [1.397, 8.51, 20.604], [10.004, 10.488, 23.799], [3.195, 9.218, 20.032], [7.622, 6.844, 16.075], [5.036, 10.568, 20.187], [3.006, 6.712, 22.411], [6.507, 10.491, 23.797], [10.007, 9.24, 22.212], [9.707, 4.73, 15.047], [9.841, 3.795, 16.844], [8.245, 8.033, 20.557], [1.254, 2.579, 22.702], [8.256, 2.58, 22.7], [3.004, 10.487, 23.797], [8.26, 3.946, 24.177], [8.476, 10.606, 20.14], [3.225, 3.092, 18.323], [3.003, 5.24, 23.802], [6.508, 1.462, 22.408], [2.848, 0.308, 18.907], [4.756, 6.388, 24.228], [8.258, 9.194, 24.169], [6.551, 3.808, 20.157], [3.004, 9.239, 22.21], [9.906, 1.875, 17.585], [4.327, 9.693, 11.962], [1.258, 3.566, 16.323], [1.26, 2.58, 20.537], [4.317, 1.599, 19.08], [6.183, 8.93, 18.3], [5.108, 6.728, 18.899], [10.24, 10.412, 15.547], [6.061, 3.152, 13.451], [2.481, 0.886, 16.12], [7.587, 7.78, 13.077], [4.664, 5.628, 12.64], [10.339, 10.314, 12.411], [5.077, 3.368, 15.886], [0.637, 5.873, 14.392], [0.059, 9.224, 14.02], [5.086, 0.652, 16.399], [-0.083, 7.295, 16.039], [1.66, 5.203, 12.819], [6.416, 5.239, 15.865], [7.143, 9.337, 16.737], [6.14, 5.802, 14.034], [10.094, 3.849, 18.967], [1.561, 9.055, 17.345], [3.769, 4.382, 14.009]]}, "run_times": ["melt and quench of 2 cells with the learned potential PET-MAD, 64 runs (168 atoms): 2,907 to 5,144 s each on 4 vCPUs (AMD EPYC).", "r²SCAN relaxation, 128 runs (168 atoms): 144 to 926 s each on 16 vCPUs (AMD EPYC, Intel Xeon).", "HSE06 single point, 4 runs (168 atoms): 432 to 620 s each on 16 vCPUs (AMD EPYC)."]}